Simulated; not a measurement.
{"formula": "Ba4In2Te2Se5", "space_group": "P4/mbm", "property": "point defect", "of": {"defect": "Te on Se's site", "site": ["Se", "8k", 0.3408, 0.8408, 0.1977]}, "method": {"name": "HSE06 supercell at one k-point, with the atoms held where r²SCAN+rVV10 left them after a search in PBEsol, and corrected for its size", "program": "VASP 6.6.1, with our DFT code for the band gap and the permittivities, and pydefect 0.10.1 for the correction", "known_error": "This sort of defect wasn't checked systematically, but donors' levels deeper than 0.1 eV were 0.3 eV from measured ones on average, and anion vacancies' 0.5 eV; it binds localised holes less deeply than our study in r²SCAN, by up to 2 eV in the widest gaps."}, "notes": ["Charges from +2 to −2 were calculated, in a supercell of 52 atoms whose images lie 12.2 Å apart. There, at one mean-value k-point, away from Γ, VASP relaxed 18 defect structures with PBEsol, and then, with r²SCAN+rVV10, the best at each charge that the defect held. A relaxation stops, often at its first step in the second functional, once it is predicted to gain under 4 meV more in the first or 8 meV in the second, and that gain is counted. One that runs out of steps may have up to 50 meV left. The size correction (after Kumagai and Oba) uses a static permittivity of 13.3 to 14.2 by axis. Of two sites it is on the one that is lowest at a charge of 0, by 0.14 eV in PBEsol. Its other charges were started only there, and on another site its levels may differ.", "An electron that might trap itself beside it wasn't sought.", "The remaining notes are on the crystal's structure and ground state.", "The gap in r²SCAN+rVV10 is typically 20 to 30% too narrow, by our tests.", "With spin–orbit coupling a gap in r²SCAN+rVV10 is usually too narrow, so it needn't be nearer the real one than the gap without."], "caution": "Some of these results are doubtful; see the notes after them.", "structure": {"cell": {"a": 8.605, "c": 11.338}, "sites": [["Ba", "4e", 0, 0, 0.2867], ["Ba", "4g", 0.155, 0.655, 0], ["In", "4f", 0, 0.5, 0.345], ["Te", "4h", 0.1815, 0.6815, 0.5], ["Se", "2a", 0, 0, 0], ["Se", "8k", 0.3408, 0.8408, 0.1977]], "relaxed_in": "r²SCAN+rVV10", "starting_structure": "a calculated one from the Materials Project"}, "values": {"stable_charges": null, "transition_levels": null}, "ground_state": {"method": "r²SCAN+rVV10", "program": "our DFT code", "energy_above_hull_meV_per_atom": 0, "magnetic_order": "none"}, "notes_on_the_results": {"notes": ["VASP then ran HSE06 on four of the defect's structures and on the perfect cell, with the atoms held. Those are the states that were stable in r²SCAN or might become so, and the hybrid hasn't tested any other charge. The valence-band top is the perfect cell's highest level, moved by r²SCAN's step from its k-point to the true top, and the gap of 2.7 eV is HSE06's by our DFT code. These values leave out spin–orbit coupling, which narrows the ground state's gap by 0.14 eV.", "Its levels in HSE06 aren't settled, since the study in r²SCAN, with self-interaction taken out, traps a hole on it, and the hybrid binds it less than that study does, and by under 0.6 eV if at all, on a structure from that study.", "Counting from the valence-band top, the study from r²SCAN+rVV10's energies, in the same gap, has (+1/0) at 0.30 eV; (0/−2) unsettled at 2.41 eV. That study's energy at a charge of +1 isn't plain r²SCAN's, whose self-interaction tends to spread a carrier. The trapped hole's energy is taken from its orbital, as calculated in the same structure without that carrier. Not all of that study's levels are settled.", "These further numbers aren't settled. By HSE06's own states, at +1, 0 and −2, (+1/0) lies 0.12 eV above the valence-band top, and (0/−2) lies 0.16 eV below the conduction-band bottom.", "The remaining notes are on the crystal's structure and ground state.", "The ground state's band edges weren't searched for again with spin–orbit coupling, so its gap with that may be too wide."]}, "run_times": {"this_property": ["Our DFT code, r²SCAN single point, 2 runs (26 atoms): 15 s (18 k-points) and 37 s (54 k-points) on 4 vCPUs (Intel Xeon 6975P-C).", "Our DFT code, r²SCAN single point with band energies, 3 runs (26 atoms, 18 k-points): from 27 s (bands at 4 k-points) to 97 s (bands at 16 k-points) on 4 vCPUs, summing to 2.8 min.", "Our DFT code, r²SCAN single point with band energies (26 atoms, 18 k-points, bands at 25 k-points): 4 s on one H100 GPU.", "Our DFT code, HSE06 single point with band energies (26 atoms, 18 k-points, bands at 3 k-points): 3.9 min on 32 vCPUs (AMD EPYC).", "Our DFT code, r²SCAN single point with band energies (26 atoms, 32 k-points, bands at 4 k-points): 33 s on 4 vCPUs (Intel Xeon 6975P-C).", "Our DFT code, r²SCAN DFPT Γ-point phonons, permittivity and Born charges with their ground state (26 atoms, 36 k-points, further k-points of its own for the field's response): 2.1 min on 16 vCPUs (AMD EPYC).", "pydefect, finite-size charge corrections, 27 runs: 2 to 6 s each on 4 vCPUs (AMD EPYC), summing to 79 s.", "Its runs, timed or not, include those on the perfect crystal, and the semilocal search for the defect's structures."]}}